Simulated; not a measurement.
{"formula": "MnPt9Ga2", "space_group": "P4/mmm", "property": "magnetic moments under pressure", "method": {"name": "r²SCAN, from cells of slightly less and more volume with the shape and atoms relaxed, at 0 K", "program": "dft", "known_error": "In our tests of r²SCAN on three strongly magnetic metals, the net moment's fall with pressure was within 12% of the measured one in two of them, but three times too small in YFe₂, and in 29 crystals whose d ln m/d ln V was 1 or more, another meta-GGA found no magnetic order in half, and typically differed by a factor of two in the rest."}, "notes": ["The values leave out spin–orbit coupling.", "The remaining notes are on the crystal's structure and ground state.", "r²SCAN can give a metal moments that are too large, or that the real one lacks, and can choose the wrong order."], "structure": {"cell": {"a": 3.911, "c": 11.728}, "sites": [["Mn", "1a", 0, 0, 0], ["Pt", "1c", 0.5, 0.5, 0], ["Pt", "2e", 0, 0.5, 0.5], ["Pt", "2h", 0.5, 0.5, 0.3341], ["Pt", "4i", 0, 0.5, 0.1672], ["Ga", "2g", 0, 0, 0.3331]], "relaxed_in": "r²SCAN", "starting_structure": "a calculated one from the Alexandria database"}, "values": {"log_moment_slope_with_log_volume": 0.6, "hydrostatic_bulk_modulus_GPa": 234}, "ground_state": {"method": "r²SCAN", "program": "dft", "energy_above_hull_meV_per_atom": 23, "magnetic_order": "ferromagnetic"}, "notes_on_the_results": {"notes": ["With 2% less and more volume (steps of 0.02 in ln V), and the shape and atoms relaxed, in the same magnetic order, the pressure changes by +4.92 and −4.42 GPa, which is a bulk modulus of 234 GPa. Each 1% of volume changes a by 0.34% and c by 0.32%.", "The integral of the spin density's size, which is 0.44 μB per atom, changes by −1.16% when squeezed and by +1.23% when stretched, so d ln m/d ln V is 0.60. The net moment changes by −0.061 and +0.067 μB per formula unit."]}, "run_times": {"this_property": ["r²SCAN relaxation in a fixed cell, 5 runs (12 atoms, 486 k-points, spin-polarised): from 16 s (1 step) to 49 s (4 steps) on 16 vCPUs, summing to 2.5 min."]}}